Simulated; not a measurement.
{"step": "(CH3)3CNH2* → CH3C(CH2)(CH3)NH2* + H*", "covered_by": "cymene*, 1 in the cell, or 0.6 a nm²", "abbreviations": {"cymene": "p-cymene, C10H14"}, "face": "Ru(0001)", "about": "Part of a network of reactions for the thermal atomic layer deposition of Ru on itself. The slab was cut from the crystal at rev-vdW-DF2's lattice (a = 2.711, c = 4.276 Å), and is 6.4 Å thick, with its lowest 50% of atoms held. In rev-vdW-DF2's tests of this slab with Cl, CO and an adatom, a finer k-mesh than the energies' moved an energy of adsorption by up to 0.01 eV (0.5%), a wider cell (where the site was the same) by 0.01 eV (0.6%), and more held layers by 0.07 eV (3.3%), where the percentages are of those energies' mean size.", "method": "Plane-wave PAW DFT in our DFT code. rev-vdW-DF2 made the structures and vibrations, from starts that learned potentials proposed, and r²SCAN+rVV10, optB88-vdW and RPBE are single points on those structures. optB88-vdW is close kin to rev-vdW-DF2, so their agreement shows little. RPBE has no dispersion, so it binds large fragments too weakly, to the slab and to each other. A star marks what is adsorbed. Energies are electronic, with no zero-point energy unless they say so. PET-MAD ran with D3 dispersion. The slab is Ru100, with its lowest 50 atoms held, in a cell of 1.59 nm² by 25 Å, with a dipole correction. Its k-mesh is 2×2 shifted for structures and 3×3 shifted for energies, which are extrapolated from a Gaussian smearing of 0.2 eV. Each energy had a search for lower electronic states. rev-vdW-DF2's also tested for a magnet, and the other methods have spin only where it found one. In a bond or a structure the slab's atoms are marked (s) and the layer's (l), and z is from the slab's highest atom under the layer alone. Atoms count as bonded within 1.22 times the sum of their covalent radii plus 0.1 Å, and hollows of different stacking aren't told apart. Wavenumbers are with the slab held still, so by the reduced mass the stretch of a bond to one of its atoms is too low, by up to about half where that atom is much the lighter. The layer is held still too, so the stretch of a heavy atom's bond to one of its light atoms can be several times too low. The layer's copies are spectators, and whatever the equation names is added to them. Every structure has that same count, which stay whole on the slab but are arranged anew, and its energy is taken against the layer alone, as its own search arranged it, which needn't be the lowest way. What is added can squeeze the spectators into the rest of a small cell, which can cost more than on a wide face at this coverage. Only a metal atom that is added, bare or in a complex, may bond to spectators, and not if one of its ligands is their like. Any other bond to one counts as another species, and so as another step. Whether such a layer would form, or last at a process's temperature, isn't tested here. Each reactant and product is at its lowest found, in a cell of its own with the whole layer.", "the_layer_alone_in_rev-vdW-DF2": {"copies_by_their_bonds": {"C to 1 Ru (×5); H to 1 Ru": 1}}, "search": "The learned potential PET-MAD began 18 scans and 40 guesses with the bonds half made, tried tops in 64 further arrangements of the spectators, and refined the lowest. DFT tried 3 of its lowest paths, and a lower one may exist. Moves between sites, of the spectators too, are taken to be faster than the step.", "known_errors": ["Against 15 barriers of small molecules on Ru, Rh, Ir and NiAl, derived from measurements (three are those of functionals that match molecular beams, one of them RPBE), the mean absolute error was 0.41 eV (46% of the mean size) in rev-vdW-DF2, 0.50 (55%) in r²SCAN+rVV10, 0.35 (39%) in optB88-vdW and 0.16 (18%) in RPBE. On average rev-vdW-DF2 put the 7 from the gas 0.56 eV (77%) too low, the 5 splittings on the surface 0.29 eV (31%) too low and the 3 recombinations 0.28 eV (22%) too high. In rev-vdW-DF2, 29 differences between them of over 0.2 eV (0.87 on average) were 58% off, and 86% had the right sign. So rev-vdW-DF2 missed our pass mark (0.2 eV and 25%, with differences under 50% off and 85% right in sign). RPBE met it. Trends between faces are barely tested. No measured case had a halogen, a precursor or a large ligand, or was on Mo or a silicide.", "That check is of clean faces. Among spectators only two values were checked, water's binding among O on Ru and CO's barrier to burning among O on Rh (with 0.44 of a layer, against the measured 0.5), and the mean absolute error was 0.18 eV (20% of the mean size) in rev-vdW-DF2, 0.33 (37%) in r²SCAN+rVV10, 0.18 (21%) in optB88-vdW and 0.27 (30%) in RPBE. These are too few for a pass.", "A lower arrangement may exist. A fragment that is no step's reactant has seldom had such a start.", "Of 161 random states and tops on covered faces, a search twice as long from another seed found one lower by over 0.1 eV for 29 (18%), by 1.12 eV at most, and only a higher one for 25. It found one for 1 of the 2 that had none.", "In 14 random cases with no spin in the narrower cells, VASP's r²SCAN+rVV10 gave the saddles' heights over their two ends within 0.008 eV of this program's on average (1.0% of their mean size), and 0.04 eV at worst."], "outcome": "The top is a saddle that was converged on DFT's forces, with a negative curvature along its mode. DFT relaxations from its two sides gave the structures before and after it. Those could stop at 0.05 eV/Å, so either may be a shelf and no true minimum.", "top_above_the_reactants_eV": {"covered": {"rev-vdW-DF2": 0.67, "r²SCAN+rVV10": 0.67, "optB88-vdW": 0.78, "RPBE": 0.87, "range": "0.20 eV, 27% of their mean size (0.11 eV without RPBE)"}, "clean": {"rev-vdW-DF2": 0.57, "r²SCAN+rVV10": 0.56, "optB88-vdW": 0.69, "RPBE": 0.85}}, "top_above_the_free_molecule_eV": {"covered": {"rev-vdW-DF2": -0.6, "r²SCAN+rVV10": -0.78, "optB88-vdW": -0.59, "RPBE": 0.79, "range": "1.57 eV, 228% of their mean size (0.19 eV without RPBE)", "signs": "differ, but only by RPBE's"}, "clean": {"rev-vdW-DF2": -0.86, "r²SCAN+rVV10": -1.09, "optB88-vdW": -0.79, "RPBE": 0.54}}, "rise_of_the_top_from_the_clean_face_eV": {"rev-vdW-DF2": 0.26, "r²SCAN+rVV10": 0.31, "optB88-vdW": 0.2, "RPBE": 0.24, "range": "0.11 eV, 44% of their mean size (0.11 eV without RPBE)", "signs": "agree"}, "rates": {"about": "By transition-state theory, at kT/h over the highest in free energy of the top and the two sides, with no tunnelling, diffusion or count of equivalent paths. Where two fragments meet, a constant is per site, and is to be multiplied by both coverages. The adsorbate's atoms vibrate harmonically on a rigid slab, with imaginary modes and those under 50 cm⁻¹ raised to that, which understates the entropy of what is loosely bound. They leave out the layer's own vibrations and the entropy of its arrangements. The products apart have no energy here, so no rise to them is counted.", "°C": [200, 300, 400], "forward": {"rev-vdW-DF2_zero_point_change_to_the_top_eV": -0.16, "rev-vdW-DF2_prefactor_over_the_top_at_300_°C_per_s": "1.0e+12", "log10_rate_constant_per_s": {"rev-vdW-DF2": [6.5, 7.5, 8.2], "r²SCAN+rVV10": [6.5, 7.5, 8.2], "optB88-vdW": [5.4, 6.6, 7.4], "RPBE": [4.3, 5.7, 6.7], "range": [2.2, 1.8, 1.5], "range_without_RPBE": [1.1, 0.9, 0.8]}}, "from_the_gas": {"about": "Of an ideal gas that is trapped at every collision, and then either leaves or takes this step, on 15 sites a nm². It assumes a free way to where the path begins, which may be a ready hole in the layer, so the real chance may be orders of magnitude lower.", "collisions_per_site_and_s_at_10_Pa": [9400.0, 8600.0, 7900.0], "log10_chance_per_collision_if_the_way_in_is_free": {"rev-vdW-DF2": [0.0, 0.0, -0.2], "r²SCAN+rVV10": [0.0, 0.0, 0.0], "optB88-vdW": [0.0, 0.0, -0.2], "RPBE": [-12.4, -11.1, -10.1], "range": [12.4, 11.1, 10.1], "range_without_RPBE": [0.0, 0.0, 0.2]}}}, "in_rev-vdW-DF2": {"apart": {"(CH3)3CNH2*": "N to 1 Ru", "H*": "H to 3 Ru"}, "along_the_path": {"before": {"eV_against_the_top_on_the_structures_mesh": -0.55, "parting_C6–H7_Å": 1.11, "bonded": "N to 1 Ru"}, "top": {"eV_against_the_top_on_the_structures_mesh": 0.0, "parting_C6–H7_Å": 1.54, "bonded": "C to 1 Ru; H to 1 Ru; N to 1 Ru"}, "after": {"eV_against_the_top_on_the_structures_mesh": -0.73, "parting_C6–H7_Å": 2.87, "bonded": "C to 2 Ru; H to 3 Ru; H to 1 Ru; N to 1 Ru"}}, "at_the_top": {"bonds_to_the_slab_Å": {"C6–Ru(s)": [2.3], "H7–Ru(s)": [1.69], "N14–Ru(s)": [2.21]}, "own_bonds_Å": {"C1–C5": 1.52, "C5–C6": 1.53, "C5–C10": 1.54, "C5–N14": 1.5}, "bader_charge_e": -0.08, "bader_charges_e": {"C1": 0.01, "C5": 0.32, "C6": -0.17, "C10": 0.01, "N14": -0.96}, "work_function_eV": {"the_layer_alone": 4.25, "with_it": 3.7}, "wavenumbers_cm-1": "992i 76 88 98 131 202 217 241 288 344 352 398 416 503 558 570 731 750 885 901 926 972 1003 1046 1075 1098 1163 1213 1295 1345 1363 1381 1405 1422 1442 1447 1556 1724 2838 2902 2927 2950 2978 2994 3008 3013 3256 3352", "to_the_nearest_spectators_Å": ["H2–H(l) 2.52"], "structure_Å": "C1 0.00 0.00 3.28; H2 0.93 -0.18 3.84; H3 0.07 -0.57 2.33; H4 -0.84 -0.41 3.86; C5 -0.20 1.49 3.02; C6 -1.52 1.78 2.30; H7 -1.62 0.63 1.28; H8 -2.36 1.34 2.86; H9 -1.70 2.87 2.26; C10 -0.19 2.25 4.35; H11 -0.30 3.33 4.18; H12 0.76 2.08 4.90; H13 -1.01 1.92 4.99; N14 0.95 1.98 2.18; H15 1.00 3.01 2.25; H16 1.83 1.64 2.57; Ru(s) -1.65 1.75 0.00; Ru(s) 1.07 1.74 -0.02; H(l) 1.51 -2.63 3.90"}}, "notes": ["Some of the clean face's values are from a cell of another width."], "doubts": ["The barrier to getting through the layer from the gas has no estimate here, and may be what limits this step."], "run_times": ["a search for a fragment's layers with the learned potential PET-MAD (244 atoms): 3,726 s on 16 vCPUs (AMD EPYC).", "anneals by molecular dynamics, and relaxations with a learned potential, and not DFT (124 atoms): 136 s on one shared H100.", "relaxations with a learned potential, and not DFT (124 atoms): 2 s on one shared H100.", "rev-vdW-DF2 relaxation of a slab in our DFT code, 5 runs (124 atoms): 252 to 509 s each on 16 vCPUs (AMD EPYC).", "a run of our DFT code that needed more memory (124 atoms): 637 s on 16 vCPUs (AMD EPYC).", "rev-vdW-DF2 single point on a slab in our DFT code, with a search for lower electronic states (124 atoms): 344 s on 32 vCPUs (AMD EPYC).", "a search for a fragment's poses with the learned potential PET-MAD (116 atoms): 797 s on 16 vCPUs (AMD EPYC).", "a search for a step's saddles with the learned potential PET-MAD, 2 runs (116 to 140 atoms): 795 to 1,914 s each on 16 vCPUs (Intel Xeon).", "a search for a fragment's poses among spectators with the learned potential PET-MAD (140 atoms): 592 s on 16 vCPUs (Intel Xeon).", "rev-vdW-DF2 search for a saddle and its ends in our DFT code, with the learned potential PET-MAD choosing the steps (140 atoms): 2,730 s on 16 vCPUs (Intel Xeon).", "r²SCAN+rVV10 single point on a slab in our DFT code, with a search for lower electronic states, 2 runs (124 to 140 atoms): 345 to 565 s each on 16 vCPUs (AMD EPYC, Intel Xeon).", "optB88-vdW single point on a slab in our DFT code, with a search for lower electronic states, 2 runs (124 to 140 atoms): 95 to 464 s each on 16 vCPUs (AMD EPYC, Intel Xeon).", "RPBE single point on a slab in our DFT code, with a search for lower electronic states, 2 runs (124 to 140 atoms): 77 to 91 s each on 16 vCPUs (AMD EPYC).", "rev-vdW-DF2 single point on a slab in our DFT code, with a search for lower electronic states, 2 runs (124 to 140 atoms): 85 to 1,275 s each on 16 vCPUs (AMD EPYC, Intel Xeon).", "rev-vdW-DF2 force constants of an adsorbate by finite differences in our DFT code, 3 runs (140 atoms): 1,185 to 3,306 s each on 16 vCPUs (AMD EPYC, Intel Xeon)."]}